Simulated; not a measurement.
{"formula": "AgNiF3", "space_group": "R-3c", "property": "phonon spectrum", "method": {"name": "harmonic phonons by finite displacements in r²SCAN+U", "program": "The DFT code for the forces and phonopy 4.13 for the interpolation, with our own scripts for the force constants and sums", "known_error": "In our tests of r²SCAN on magnetic insulators, mostly with a U, the highest optical frequency at Γ, without any longitudinal shift, was typically 1% from the measured one and at worst 35% (17 crystals), and the entropy, which lacks the spins' part, up to 22% too low (4)."}, "notes": ["The force constants are from frozen waves at 4 distinct wavevectors, on a superlattice that is at least 11 Å across.", "The LO–TO splitting is from Born charges and ε∞ found by perturbation theory with PBEsol+U, on the crystal as relaxed in PBEsol+U, with a U of 6.2 eV on Ni, so the longitudinal modes and the highest frequency are less sure than the rest.", "The sums over the modes are given whether or not the crystal survives to each temperature, and leave out anharmonicity, thermal expansion and the spins' part.", "An instability between the calculated wavevectors could be missed, as could a weak one to a uniform strain.", "The Debye temperature is that of a Debye spectrum with the same mean frequency, and can lie far from the usual one, which rests on the sound waves.", "Wavevectors q are in the reciprocal axes of the conventional cell.", "The remaining notes are on the crystal's structure and ground state.", "In our tests on five chlorides and bromides, the gap in r²SCAN with a U was up to 1.5 eV too narrow. We have tested no fluoride, whose gap may be several eV too narrow.", "r²SCAN+U can choose the wrong magnetic order, or give one to a crystal that really has none."], "caution": "Some of these results are doubtful; see the notes after them.", "values": {"has_imaginary_modes": false, "highest_frequency_cm-1": 520, "optical_frequencies_at_gamma_cm-1": [20, 20, 60, 73, 96, 96, 110, 110, 170, 170, 196, 201, 224, 248, 248, 249, 279, 279, 282, 290, 290, 365, 365, 432, 447, 447, 520], "frequencies_at_zone_boundary_cm-1": {"q = (0, 1/2, 1)": [48, 57, 65, 70, 72, 76, 104, 106, 109, 140, 141, 159, 172, 183, 187, 221, 221, 232, 239, 248, 287, 299, 305, 354, 366, 435, 438, 445, 456, 493], "q = (1/2, 0, 1/2)": [50, 50, 59, 59, 79, 79, 107, 107, 122, 122, 168, 168, 188, 188, 200, 200, 221, 221, 249, 249, 272, 272, 318, 318, 405, 405, 413, 413, 513, 513], "q = (0, 0, 3/2)": [65, 65, 67, 67, 67, 67, 118, 118, 118, 118, 176, 176, 205, 205, 205, 205, 206, 206, 273, 273, 273, 273, 287, 287, 412, 412, 412, 412, 508, 508]}, "dispersion_cm-1": {"(ζ, 0, 0)": {"ζ = 0": [0, 0, 0, 20, 20, 60, 73, 96, 96, 110, 121, 170, 170, 196, 201, 224, 248, 249, 263, 279, 279, 282, 290, 333, 365, 365, 432, 447, 504, 520], "ζ = 3/4*": [54, 55, 58, 74, 74, 77, 103, 104, 113, 126, 148, 187, 191, 191, 193, 209, 211, 241, 246, 256, 268, 281, 309, 319, 385, 412, 413, 441, 495, 509], "ζ = 3/2": [48, 57, 65, 70, 72, 76, 104, 106, 109, 140, 141, 159, 172, 183, 187, 221, 221, 232, 239, 248, 287, 299, 305, 354, 366, 435, 438, 445, 456, 493]}, "(ζ, ζ, 0)": {"ζ = 0": [0, 0, 0, 20, 20, 60, 73, 96, 96, 110, 121, 170, 170, 196, 201, 224, 248, 249, 263, 279, 279, 282, 290, 333, 365, 365, 432, 447, 504, 520], "ζ = 1/3*": [51, 57, 62, 68, 70, 76, 97, 117, 120, 147, 154, 159, 160, 184, 201, 208, 224, 227, 246, 255, 270, 271, 326, 337, 389, 404, 422, 439, 497, 498], "ζ = 1/2": [48, 57, 65, 70, 72, 76, 104, 106, 109, 140, 141, 159, 172, 183, 187, 221, 221, 232, 239, 248, 287, 299, 305, 354, 366, 435, 438, 445, 456, 493]}, "(0, 0, ζ)": {"ζ = 0": [0, 0, 0, 20, 20, 60, 96, 96, 98, 110, 110, 170, 170, 196, 224, 248, 248, 249, 255, 279, 279, 282, 290, 290, 365, 365, 447, 447, 491, 520], "ζ = 3/4*": [41, 41, 60, 63, 63, 65, 98, 98, 114, 119, 119, 177, 177, 196, 216, 231, 237, 237, 271, 273, 273, 282, 282, 286, 382, 382, 437, 437, 496, 518], "ζ = 3/2": [65, 65, 67, 67, 67, 67, 118, 118, 118, 118, 176, 176, 205, 205, 205, 205, 206, 206, 273, 273, 273, 273, 287, 287, 412, 412, 412, 412, 508, 508]}}, "density_of_states": {"bin_width_cm-1": 40, "percent_of_modes": [1, 19, 10, 8, 11, 11, 12, 5, 3, 4, 8, 2, 6, 0]}, "mean_frequency_cm-1": 224, "mean_frequency_by_element_cm-1": {"Ag": 80, "Ni": 235, "F": 268}, "debye_temperature_of_the_mean_frequency_K": 429, "widest_gap_cm-1": 11, "branch_groups": [{"branches": 24, "range_cm-1": [0, 354], "kinetic_energy_percent": {"F": 53, "Ag": 25, "Ni": 22}}, {"branches": 4, "range_cm-1": [365, 447], "kinetic_energy_percent": {"F": 86, "Ni": 14}}, {"branches": 2, "range_cm-1": [456, 520], "kinetic_energy_percent": {"F": 91}}], "zero_point_energy_meV_per_atom": 41.6, "vibrational_free_energy_meV_per_atom": {"50 K": 41, "100 K": 37, "200 K": 21, "298 K": -6, "600 K": -128, "1000 K": -348}, "vibrational_entropy_J_per_K_mol_atoms": {"50 K": 3.7, "100 K": 10.2, "200 K": 21.6, "298 K": 30.0, "600 K": 46.3, "1000 K": 58.8}, "isochoric_heat_capacity_J_per_K_mol_atoms": {"50 K": 6.4, "100 K": 12.9, "200 K": 19.6, "298 K": 22.1, "600 K": 24.2, "1000 K": 24.7}, "isochoric_specific_heat_at_298_K_J_per_g_K": 0.495, "mean_on_site_force_constant_N_per_m": {"Ag": 53, "Ni": 227, "F": 100}, "rms_displacement_along_one_axis_at_298_K_Å": null, "rms_displacement_along_one_axis_at_0_K_Å": null, "rms_displacement_by_axis_at_298_K_Å": null}, "structure": {"cell": {"a": 5.597, "c": 13.457}, "sites": [["Ag", "6a", 0, 0, 0.25], ["Ni", "6b", 0, 0, 0], ["F", "18e", 0.4283, 0, 0.25]], "relaxed_in": "r²SCAN+U (U = 2.4 eV on Ni)", "starting_structure": "a calculated one from the Alexandria database"}, "ground_state": {"method": "r²SCAN+U", "program": "dft", "energy_above_hull_meV_per_atom": 0, "magnetic_order": "antiferromagnetic"}, "notes_on_the_results": {"notes": ["No mode is imaginary at the wavevectors that were calculated. Between them the interpolation dips to 7i cm⁻¹ in a few modes, which is probably its own error.", "The optical frequencies at Γ are without the shift of the longitudinal modes, which takes none above the highest.", "The zone's boundary is listed only where a wave doubles the cell. The softest mode there has 74% of its kinetic energy on Ag and 26% on F.", "The displacements are unsettled and may be far off, and the sums at 50 to 200 K are less sure than the rest, since they rest on the longest waves, which the interpolation makes too soft.", "The forces are those of its calculated antiferromagnetic order at 0 K.", "The dispersion's lines are in the reciprocal axes of the conventional cell, and run from Γ up to the wave that doubles the primitive cell. A point with * is interpolated, which is least sure for the lowest branches, and can make a real mode imaginary. At ζ = 0 the longitudinal modes have their shift for that direction. Here the interpolation may well make the lowest modes too soft."]}, "run_times": {"this_property": ["r²SCAN+U single point, 9 runs (10 atoms, 128 k-points, spin-polarised): 20 to 55 s each on 4 vCPUs (AMD EPYC), summing to 7.5 min.", "r²SCAN+U single point, 21 runs (20 atoms, 64 k-points, spin-polarised): 24 to 35 s each on 16 vCPUs (AMD EPYC), summing to 10 min.", "PBEsol+U single point, 2 runs (10 atoms, spin-polarised): 8 s (4×4×4 k-mesh) and 13 s (7×7×7 k-mesh) on 4 vCPUs (AMD EPYC).", "PBEsol+U relaxation (10 atoms, 4×4×4 k-mesh, spin-polarised, 6 steps): 11 s on 4 vCPUs (AMD EPYC).", "PBEsol+U single point with band energies (10 atoms, 7×7×7 k-mesh, bands at 89 k-points, spin-polarised): 10 s on 16 vCPUs (AMD EPYC).", "PBEsol+U single point with band energies (10 atoms, 7×7×7 k-mesh, bands at 31 k-points, spin-polarised): 15 s on 4 vCPUs (AMD EPYC).", "PBEsol+U DFPT permittivity and Born charges with their ground state (10 atoms, 5×5×5 k-mesh, further k-points of its own for the field's response, spin-polarised): 23 s on 16 vCPUs (AMD EPYC).", "phonopy, phonon spectrum and thermal properties from given force constants (10 atoms): 3 s on 4 vCPUs (AMD EPYC).", "phonopy, phonon density of states from given force constants (10 atoms): 2 s on 4 vCPUs (AMD EPYC).", "phonopy, phonon dispersion from given force constants (10 atoms): 2 s on 4 vCPUs (AMD EPYC).", "Together these used 3.4 vCPU-hours."]}}